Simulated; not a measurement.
{"formula": "CaHgCl2", "space_group": "R-3m", "property": "effective masses", "method": {"name": "r²SCAN+rVV10 without spin–orbit coupling or phonons, as the bare bands' conductivity masses, averaged over each edge's carriers at 300 K", "program": "The DFT code and BoltzTraP2 26.3.1", "known_error": "In our tests against HSE06 with spin–orbit coupling, r²SCAN's mean masses were 8% off for the electrons of 12 semiconductors and 13% off for the holes of nine, which were mostly too light."}, "notes": ["A carrier's mass is the harmonic mean over directions.", "The distance to the next band is the least at one k-point, among the states within 0.1 eV of the edge.", "Spin–orbit coupling on its heavy atoms can change the masses markedly.", "Values are capped at 50 mₑ. A heavier mass is only rough, and the interpolation's noise can make it far too light.", "Coordinates of k are in the reciprocal axes of the conventional cell.", "The remaining notes are on the crystal's structure and ground state.", "The gap of a halide in r²SCAN+rVV10 is typically 25 to 35% too narrow, by our tests.", "With spin–orbit coupling a gap in r²SCAN+rVV10 is usually too narrow, so it needn't be nearer the real one than the gap without."], "structure": {"cell": {"a": 4.012, "c": 26.536}, "sites": [["Ca", "3a", 0, 0, 0], ["Hg", "3b", 0, 0, 0.5], ["Cl", "6c", 0, 0, 0.2793]], "relaxed_in": "r²SCAN+rVV10", "starting_structure": "a calculated one from the Alexandria database"}, "values": {"electron_mass_mₑ": 0.47, "electron_masses_by_direction_mₑ": {"in the ab plane": 0.33, "along c": 3.1}, "electron_density_of_states_mass_mₑ": 1.5, "effective_density_of_conduction_states_at_300_K_per_cm3": 4.7e+19, "conduction_bottom_at": "zone-boundary point k = (0, 0.5, 1)", "distance_to_the_next_conduction_band_eV": 0.23, "hole_mass_mₑ": 1.4, "hole_masses_by_direction_mₑ": {"in the ab plane": 0.92, "along c": "over 50"}, "hole_density_of_states_mass_mₑ": 4.4, "effective_density_of_valence_states_at_300_K_per_cm3": 2.3e+20, "valence_top_at": "near k = (0.33, 0.33, 0)", "distance_to_the_next_valence_band_eV": "over 3"}, "ground_state": {"method": "r²SCAN+rVV10", "program": "dft", "energy_above_hull_meV_per_atom": 118, "magnetic_order": "none"}, "notes_on_the_results": {"notes": ["Holes, whose edge lies at a point near k = (0.33, 0.33, 0): 0.92 mₑ in the ab plane and 130 along c, with a harmonic mean of 1.38. Their density-of-states mass, with all bands and valleys, is 4.40 mₑ. At the edge's own wavevector, the next band lies 3.19 eV lower. Among the states within 0.1 eV of the edge, that vertical distance falls to about 3.01 eV.", "The remaining notes are on the crystal's structure and ground state.", "The crystal's relaxation began in space group C2/m with 4 atoms in the primitive cell, and ended within 0.03 Å of the higher symmetry of space group R-3m."]}, "run_times": {"this_property": ["r²SCAN+rVV10 single point with band energies, 4 runs (4 atoms, 72 k-points): from 6 s (bands at 1 k-point) to 20 s (bands at 280 k-points) on 4 vCPUs (Intel Xeon), summing to 57 s.", "r²SCAN+rVV10 single point with band energies, 2 runs (4 atoms, 72 k-points, bands at 320 k-points): 7 to 12 s each on 16 vCPUs (Intel Xeon).", "BoltzTraP2, band interpolation and Boltzmann transport (4 atoms, 3 bands, 621 irreducible k-points): 10 s on 4 vCPUs (Intel Xeon).", "Together these used 9.5 vCPU-minutes."]}}